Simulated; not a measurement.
{"formula": "Sr3ZrTi2O9", "space_group": "C2/m", "property": "band gap", "method": {"name": "HSE06, without phonons or spin–orbit coupling, but for the values that name the coupling", "program": "dft", "known_error": "In our tests on 25 oxides of early transition metals to which it gave 2 to 4 eV, HSE06 missed the measured gap, mostly an edge of absorption, by 0.4 eV on average, and was usually too wide."}, "notes": ["Coordinates of k are in the reciprocal axes of the conventional cell."], "structure": {"cell": {"a": 7.921, "b": 8.026, "c": 12.522, "beta": 108.39}, "sites": [["Sr", "4g", 0, 0.2485, 0], ["Sr", "8j", 0.1702, 0.2495, 0.3396], ["Zr", "4i", 0.3343, 0, 0.1664], ["Ti", "2c", 0, 0, 0.5], ["Ti", "2d", 0, 0.5, 0.5], ["Ti", "4i", 0.1654, 0, 0.8288], ["O", "4h", 0, 0.2496, 0.5], ["O", "4i", 0.0469, 0, 0.6632], ["O", "4i", 0.0637, 0, 0.1427], ["O", "4i", 0.2601, 0, 0.5213], ["O", "4i", 0.2877, 0, 0.9939], ["O", "4i", 0.3843, 0, 0.3403], ["O", "4i", 0.3934, 0, 0.8034], ["O", "8j", 0.1644, 0.2424, 0.8313]], "relaxed_in": "r²SCAN", "starting_structure": "a calculated one from the Materials Project"}, "values": {"band_gap_eV": 3.56, "gap_type": "direct", "valence_top_at": "zone-boundary point k = (0, 0, 0.5)", "conduction_bottom_at": "zone-boundary point k = (0, 0, 0.5)", "least_direct_gap_eV": 3.56, "band_gap_with_spin_orbit_eV": 3.56}, "ground_state": {"method": "r²SCAN", "program": "dft", "energy_above_hull_meV_per_atom": 17, "band_gap_eV": 2.46, "magnetic_order": "none"}, "notes_on_the_results": {"notes": ["The valence bands are as high at a point near k = (0.49, 0, −0.24), to within 0.01 eV.", "Spin–orbit coupling doesn't change the gap in r²SCAN on this structure, and so is taken not to change HSE06's."]}, "run_times": {"this_property": ["HSE06 single point with band energies (30 atoms, 30 k-points, bands at 7 k-points): 47 s on 16 vCPUs (AMD EPYC).", "r²SCAN+SOC single point with band energies (30 atoms, 24 k-points, with a search for the band edges over many further k-points): 37 s on 16 vCPUs (AMD EPYC).", "Together these used 22 vCPU-minutes.", "Of these, the runs added for a study of the band edges with spin–orbit coupling (methods run: r²SCAN+SOC) used 9.9 vCPU-minutes.", "A calculation may also rest on runs that weren't added for it."]}}